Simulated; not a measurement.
{"reaction": "HfBr(OMe)3 → Hf(OMe)3 + Br", "what": "Loss of Br from bromotrimethoxohafnium as a radical, in the gas", "ligands": {"OMe": "methoxo"}, "about": "Each species is calculated as one uncharged molecule in vacuum, in its lowest form found, whatever its form in a real solid, liquid or vapour. Molecules are chosen to fill series, and some have never been made.", "series": ["Loss of Br from MBr(OMe)3 as a radical, in the gas", "Loss of X from Hf(OMe)3X as a radical, in the gas", "Loss of Br from HfBrZ3 as a radical, in the gas"], "method": {"program": "The DFT code, in Gaussian basis sets, with all electrons and scalar relativity (X2C).", "structures": "Shapes, conformers and spins were searched with the learned potential OrbMol-v2. The lowest few of each spin were then relaxed in PBE0-D3(BJ), which also gave the harmonic vibrations. That used x2c-TZVPPall on C and H, and the energies' basis on other atoms.", "energies": "Single points on those structures, each with a search for lower electronic states, in x2c-TZVPPall (quadruple zeta from K on) with added diffuse functions, and with no counterpoise correction. Open shells are unrestricted, and so is a singlet where that lowers it. Each species has the spin that is lowest in ωB97M-V, which is the main method. ωB97M(2) is a double hybrid. Its second-order term can fail badly for a partly filled d shell, above all in the first row.", "CCSD(T)": "On restricted Hartree–Fock orbitals, in x2c-TZVPPall, plus MP2's change on going to x2c-QZVPPall with added diffuse functions. Hf to Hg instead have cc-pwCVTZ-PP and cc-pwCVQZ-PP, with core potentials. The valence is correlated, with any shells just under it, and the rest is frozen. It isn't extrapolated to a complete basis.", "thermal_terms": "An ideal gas at 1 bar, of rigid rotors with PBE0-D3(BJ)'s unscaled harmonic vibrations. The entropy of modes under about 100 cm⁻¹ is damped by Grimme's formula. Only one conformer counts, so entropies and free energies of floppy molecules are rough. All the methods share these terms, and the spin–orbit shift.", "charges_and_bond_orders": "Intrinsic charges and spin populations come from the DFT code's own form of intrinsic atomic orbitals, and bond orders are Wiberg–Mayer indices in similar orbitals.", "spin_orbit_coupling": "Its shift is that of self-consistent two-component PBE0, in a triple-zeta basis with spin–orbit core potentials on heavy atoms. A light degenerate radical has its first-order lowering instead, and a free F, Cl or Br atom has its hydride's shift plus that lowering (an atom's from the DFT code's built-in PBE atom)."}, "check_against_measurements": "This reaction counts as unchecked, as the check had too few cases like it. On 30 measured transition metals' bond enthalpies (nearly all to F, Cl or methyl, and none of them to Zr or Hf), ωB97M-V is off by a mean of 18 kJ/mol (4.8%), and passes the marks that were set beforehand.", "check_of_the_search": "Of 139 random reactions that were searched again, with 2.5 times the effort and other random starts, 0 of 263 species and 2 of 32 saddles came out over 4 kJ/mol lower. The largest fall in a barrier was 41 kJ/mol (13%). The reaction enthalpies moved by a mean of 0.1 kJ/mol (0.04%). That leaves out 1 whose repeat hadn't ended.", "products_less_reactants": {"enthalpy_at_298_K_kJ_per_mol": {"ωB97M-V": 447.5, "PBE0-D3(BJ)": 446.5, "r²SCAN-D4": 450.3, "ωB97M(2)": 454.6, "CCSD(T)": 455.9}, "agreement": "The 5 values agree on its sign. They span 9 kJ/mol, or 2% of ωB97M-V's.", "its_parts_kJ_per_mol": {"ωB97M-V electronic energy": 465.1, "spin–orbit shift": -15.2, "PBE0-D3(BJ) zero-point energy": -4.0, "heating to 298 K": 1.6}, "PBE0-D3(BJ)_entropy_at_298_K_J_per_mol_K": 152, "ωB97M-V_Gibbs_energy_at_1_bar_kJ_per_mol": {"298 K": 402, "500 K": 370, "700 K": 337}, "D3(BJ)_dispersion's_part_of_PBE0's_value_kJ_per_mol": 7.6}, "the_broken_bond_in_PBE0-D3(BJ)": {"ligand": "Br", "distances_Å": {"Hf–Br": 2.526}, "bond_order": 0.9, "relaxed_force_constant_N_per_m": 178, "ligand's_intrinsic_charge_e": -0.43, "ligand's_Bader_charge_e": -0.68, "electronic_energy_to_part_the_unrelaxed_fragments_kJ_per_mol": 484, "their_relaxation_afterwards_kJ_per_mol": {"the rest": -21, "the ligand": 0}}, "ceilings_on_the_rate": {"method": "A rough ceiling, as no path was searched: the equilibrium constant, times the rate at which the two products would rejoin if every collision of hard spheres 5 Å across did so, and at most kT/h. A barrier to rejoining, a change of spin or the need to line up makes the real rate lower, perhaps by powers of ten. It's the forward rate alone, in the high-pressure limit, so a small molecule at a reactor's pressure can be far slower, and a surface far faster. The rates aren't checked against measurements, and an error of 10 kJ/mol changes one 8-fold at 300 °C. The methods share their entropies, whose error can be tenfold too, and isn't in the spread.", "200 °C": {"log10_of_the_rate_per_s": {"ωB97M-V": -31.6, "PBE0-D3(BJ)": -31.5, "r²SCAN-D4": -31.9, "ωB97M(2)": -32.4, "CCSD(T)": -32.5}, "spread_across_methods_in_powers_of_ten": 1.0, "in_ωB97M-V": {"set_by": "the products' parting", "ΔH_kJ_per_mol": 447, "log10_of_the_prefactor_of_exp(−ΔH/RT)_per_s": 17.7}}, "300 °C": {"log10_of_the_rate_per_s": {"ωB97M-V": -23.0, "PBE0-D3(BJ)": -22.9, "r²SCAN-D4": -23.2, "ωB97M(2)": -23.6, "CCSD(T)": -23.7}, "spread_across_methods_in_powers_of_ten": 0.9, "in_ωB97M-V": {"set_by": "the products' parting", "ΔH_kJ_per_mol": 447, "log10_of_the_prefactor_of_exp(−ΔH/RT)_per_s": 17.7}}, "400 °C": {"log10_of_the_rate_per_s": {"ωB97M-V": -16.9, "PBE0-D3(BJ)": -16.8, "r²SCAN-D4": -17.1, "ωB97M(2)": -17.4, "CCSD(T)": -17.5}, "spread_across_methods_in_powers_of_ten": 0.7, "in_ωB97M-V": {"set_by": "the products' parting", "ΔH_kJ_per_mol": 446, "log10_of_the_prefactor_of_exp(−ΔH/RT)_per_s": 17.7}}}, "species": [{"species": "HfBr(OMe)3", "name": "bromotrimethoxohafnium", "formula": "C3H9BrHfO3", "spin": "singlet", "starts_relaxed": {"by the learned potential": 32, "by DFT, until clearly higher": 1}, "in_PBE0-D3(BJ)": {"bonds_to_the_centre": [{"ligand": "Br", "count": 1, "distances_Å": {"Hf–Br": 2.526}, "bond_order": 0.9, "relaxed_force_constant_N_per_m": 178, "ligand's_intrinsic_charge_e": -0.43}, {"ligand": "OMe", "count": 3, "distances_Å": {"Hf–O": 1.896}, "bond_order": 1.03, "relaxed_force_constant_N_per_m": 435, "ligand's_intrinsic_charge_e": -0.35}], "angles_degrees": {"Br–Hf–O": [109], "O–Hf–O": [110]}, "centre's_charge_e": {"intrinsic": 1.47, "Bader": 2.6}, "dipole_moment_D": 3.7, "highest_filled_level_eV": -7.79, "orbital_gap_eV": 7.35, "zero_point_energy_kJ_per_mol": 328.6, "entropy_at_298_K_J_per_mol_K": 506, "strongest_harmonic_infrared_bands_[cm⁻¹,km/mol]": [[503, 165], [1223, 1306], [1270, 212], [3016, 318], [3087, 181]], "atoms_Å": "Hf 0.000 0.000 0.000; Br -2.149 1.323 -0.112; C 2.533 1.784 -1.082; O 1.429 1.072 -0.635; H 2.227 2.775 -1.431; H 3.020 1.262 -1.911; H 3.263 1.913 -0.277; C -0.185 -2.711 -1.841; O -0.164 -1.551 -1.079; H -0.115 -3.595 -1.201; H -1.117 -2.771 -2.412; H 0.652 -2.725 -2.546; C 0.656 -0.916 3.083; O 0.329 -0.502 1.799; H -0.043 -0.488 3.807; H 1.667 -0.593 3.348; H 0.608 -2.006 3.160"}}, {"species": "Hf(OMe)3", "name": "trimethoxohafnium", "formula": "C3H9HfO3", "spin": "doublet", "⟨S²⟩_in_ωB97M-V": 0.751, "starts_relaxed": {"by the learned potential": 32, "by DFT, until clearly higher": 1}, "in_PBE0-D3(BJ)": {"bonds_to_the_centre": [{"ligand": "OMe", "count": 3, "distances_Å": {"Hf–O": 1.909}, "bond_order": 1.01, "relaxed_force_constant_N_per_m": 411, "ligand's_intrinsic_charge_e": -0.38}], "angles_degrees": {"O–Hf–O": [120]}, "centre's_charge_e": {"intrinsic": 1.15, "Bader": 2.07}, "centre's_intrinsic_spin_population": 1.04, "dipole_moment_D": 0.01, "highest_filled_level_eV": -4.47, "orbital_gap_eV": 3.16, "zero_point_energy_kJ_per_mol": 324.6, "entropy_at_298_K_J_per_mol_K": 483, "strongest_harmonic_infrared_bands_[cm⁻¹,km/mol]": [[174, 31], [493, 152], [1222, 1393], [3010, 346], [3079, 203]], "atoms_Å": "Hf 0.000 0.000 0.000; C -3.050 -1.047 0.682; O -1.767 -0.606 0.394; H -3.733 -0.807 -0.138; H -3.430 -0.573 1.593; H -3.061 -2.131 0.830; C 1.439 -0.848 -2.841; O 0.834 -0.495 -1.644; H 0.697 -1.205 -3.563; H 2.171 -1.646 -2.682; H 1.959 0.009 -3.280; C 1.607 1.897 2.164; O 0.934 1.097 1.252; H 0.916 2.586 2.661; H 2.382 2.488 1.666; H 2.087 1.282 2.932"}}, {"species": "Br", "name": "bromine atom", "formula": "Br", "smiles": "[Br]", "spin": "doublet", "⟨S²⟩_in_ωB97M-V": 0.752}], "run_times": ["search over shapes, conformers and spins, with the learned potential OrbMol-v2, 2 runs (16 to 17 atoms): 53 to 78 s each on 4 vCPUs (AMD EPYC).", "PBE0-D3(BJ) relaxations and vibrations, in the DFT code, 2 runs (16 to 17 atoms): 288 to 518 s each on 8 vCPUs (AMD EPYC).", "single points in four functionals, with PBE0's charges and bond orders, in the DFT code, 2 runs (16 to 17 atoms): 140 to 166 s each on 8 vCPUs (AMD EPYC).", "PBE0-D3(BJ) relaxations and vibrations, in the DFT code (1 atoms): 7 s on 4 vCPUs (Intel Xeon).", "single points in four functionals, with PBE0's charges and bond orders, in the DFT code (1 atoms): 12 s on 4 vCPUs (Intel Xeon).", "PBE0 single points without and with spin–orbit coupling, in the DFT code, 2 runs (16 to 17 atoms): 18 to 48 s each on 8 vCPUs (AMD EPYC).", "CCSD(T) in a triple-zeta basis, and MP2 in a quadruple-zeta one, in the DFT code, 2 runs (16 to 17 atoms): 453 to 1,003 s each on 32 vCPUs (AMD EPYC).", "CCSD(T) in a triple-zeta basis, and MP2 in a quadruple-zeta one, in the DFT code, in which at least one calculation stopped for want of memory (16 atoms): 110 s on 16 vCPUs (AMD EPYC).", "PBE0 single points without and with spin–orbit coupling, in the DFT code (2 atoms): 3 s on 4 vCPUs (AMD EPYC).", "CCSD(T) in a triple-zeta basis, and MP2 in a quadruple-zeta one, in the DFT code (1 atoms): 4 s on 4 vCPUs (AMD EPYC).", "PBE0-D3(BJ) single points of the two unrelaxed fragments, in the DFT code (16 atoms): 13 s on 8 vCPUs (AMD EPYC)."]}